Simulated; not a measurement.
{"formula": "MgAg6Ga", "space_group": "P-1", "property": "relaxed structure and formation energy", "method": {"name": "r²SCAN", "program": "dft", "known_error": "On alloys and other crystals with few anions or none in our tests, it missed measured formation enthalpies by 0.05 eV per atom and volumes by 1.5% on average. Its competing phases and elements may have used any of our builds. Put on one zero, their energies agreed within 0.13 meV per atom in nine of ten, but about one magnetic run in fifty ended in another state."}, "notes": ["A learned potential took the relaxation's first steps, and DFT finished it. No distortion of lower symmetry was looked for, except any that an order of spins or orbitals brings, so the crystal may be unstable against one.", "The hull is built from a list of measured and predicted phases of these elements, in the same method. Most of those were relaxed by a learned potential and then loosely by DFT, which in a few left the potential's cell as it was.", "In our tests the cohesive energies of 22 transition metals missed by 0.4 eV per atom on average, and a compound carries its elements' errors in proportion.", "The states at the Fermi level are averaged over about 0.1 eV.", "A label such as Ag1 counts that element's sites, in the structure's order.", "The formation energy is relative to hcp Mg, fcc Ag and α-Ga."], "values": {"formation_energy_eV_per_atom": 0.003, "energy_above_hull_meV_per_atom": 75, "cohesive_energy_eV_per_atom": 2.72, "band_gap_eV": 0.0, "states_at_fermi_level_per_eV_per_atom": 0.33, "unenhanced_sommerfeld_coefficient_mJ_per_K2_per_mol_of_atoms": 0.77, "density_g_per_cm3": 8.54, "volume_Å3_per_atom": 18.01, "magnetic_order": "none", "dimensions_of_bonding": 3, "is_polar": false, "nearest_neighbours_Å": {"Ag–Ga": 2.73, "Mg–Ag": 2.8}, "neighbours": {"Mg": "12 Ag at 2.80 to 3.15 Å", "Ag1": "2 Ga at 2.76 and 3.11 Å, 8 Ag at 2.76 to 3.14 Å and 2 Mg at 2.81 and 3.13 Å", "Ag2": "2 Ga at 2.73 and 3.19 Å, 8 Ag at 2.74 to 3.14 Å and 2 Mg at 2.81 and 3.15 Å", "Ag3": "2 Ga at 2.74 and 3.22 Å, 8 Ag at 2.76 to 3.08 Å and 2 Mg at 2.80 and 3.08 Å", "Ga": "12 Ag (6 at 2.73 to 2.76 and 6 at 3.11 to 3.22 Å) [distorted icosahedron]"}, "lowest_mixture_of_other_formulas": [{"formula": "Ag7Ga2", "space_group": "P-62m", "share_of_atoms": 0.503, "formation_energy_eV_per_atom": -0.014, "structure_is_by_analogy": true}, {"formula": "MgAg3", "space_group": "Cmcm", "share_of_atoms": 0.479, "formation_energy_eV_per_atom": -0.13, "structure_is_by_analogy": true}, {"formula": "Mg2Ga5", "space_group": "I4/mmm", "share_of_atoms": 0.019, "formation_energy_eV_per_atom": -0.137, "structure_is_from": "the Materials Project"}], "energy_above_that_mixture_meV_per_atom": 75}, "structure": {"cell": {"a": 5.19, "b": 5.308, "c": 5.27, "alpha": 93.41, "beta": 94.19, "gamma": 94.37}, "sites": [["Mg", "1a", 0, 0, 0], ["Ag", "2i", 0.0547, 0.7517, 0.4557], ["Ag", "2i", 0.2492, 0.551, 0.9361], ["Ag", "2i", 0.4553, 0.0629, 0.7501], ["Ga", "1h", 0.5, 0.5, 0.5]], "relaxed_in": "r²SCAN", "before_relaxation": {"source": "a calculated one from the Alexandria database", "space_group": "P-1", "cell": {"a": 5.214, "b": 5.333, "c": 5.389, "alpha": 94.17, "beta": 93.69, "gamma": 94.8}, "sites": [["Mg", "1a", 0, 0, 0], ["Ag", "2i", 0.0497, 0.7517, 0.4561], ["Ag", "2i", 0.25, 0.5499, 0.9352], ["Ag", "2i", 0.463, 0.0538, 0.7513], ["Ga", "1h", 0.5, 0.5, 0.5]]}}, "notes_on_the_results": {"notes": ["Another structure of this formula, one from Alexandria in space group P4/mmm, lies 53 meV per atom below the crystal. That structure has a formation energy of −0.050 eV per atom and 17.2 Å³ per atom, and is listed with 8 atoms in its primitive cell. On its own mesh of k-points, that structure's gap is zero in r²SCAN.", "No lower state came from starting with parallel spins."]}, "run_times": {"relaxation_and_ground_state": ["The learned potential PET-MAD, first guess at the structure, which DFT may not use (8 atoms): 12 s on 4 vCPUs (AMD EPYC).", "r²SCAN single point, 2 runs (8 atoms): 20 s (80 k-points, spin-polarised) and 27 s (250 k-points, light settings) on 4 vCPUs (Intel Xeon).", "r²SCAN single point, 2 runs (8 atoms, 250 k-points, spin-polarised, light settings): 14 to 18 s each on 16 vCPUs (Intel Xeon).", "r²SCAN relaxation, 2 runs (8 atoms): 26 s (280 k-points, 9 steps) and 47 s (640 k-points, 8 steps) on 16 vCPUs (Intel Xeon).", "r²SCAN single point with band energies (8 atoms, 336 k-points, bands at 778 k-points): 19 s on 16 vCPUs (Intel Xeon).", "Together these used 37 vCPU-minutes."]}}